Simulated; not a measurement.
{"formula": "Sb2SiTe4", "space_group": "R-3m", "property": "Bader charges", "method": {"name": "r²SCAN+rVV10, with Bader's analysis of the density", "program": "our DFT code", "known_error": "In our tests on over 100 crystals, our DFT code's and VASP's mean charges of an element differed by 0.01 e in the median, and by about 0.3 e at most, in perchlorates, where our DFT code's match a calculation with all the electrons."}, "notes": ["Sites are numbered by element in the order of the structure's list, and are given only where an element's atoms differ by 0.05 e or more.", "A Bader charge is not an oxidation state: in a salt it's usually smaller, and in an alloy it also counts how the atoms share the space.", "Our own script averages the atoms' charges, and gives any maximum of the density on a bond between two like atoms of a non-metal or metalloid to those atoms.", "The values leave out spin–orbit coupling.", "The remaining notes are on the crystal's structure and ground state.", "Without spin–orbit coupling, a narrow gap in r²SCAN+rVV10 of a compound of Sb, Te, Hg or Tl can be too wide as well as too narrow.", "With spin–orbit coupling a gap in r²SCAN+rVV10 is usually too narrow, so it needn't be nearer the real one than the gap without."], "structure": {"cell": {"a": 4.22, "c": 41.272}, "sites": [["Sb", "6c", 0, 0, 0.4215], ["Si", "3a", 0, 0, 0], ["Te", "6c", 0, 0, 0.13], ["Te", "6c", 0, 0, 0.2947]], "relaxed_in": "r²SCAN+rVV10", "starting_structure": "a calculated one from the Alexandria database"}, "values": {"mean_charges_e": {"Sb": 0.57, "Si": 0.44, "Te": -0.4}, "charges_of_unlike_sites_e": {"Te1": -0.34, "Te2": -0.45}, "mean_basin_volumes_Å3": {"Sb": 25.7, "Si": 18.7, "Te": 35.5}}, "ground_state": {"method": "r²SCAN+rVV10", "program": "our DFT code", "energy_above_hull_meV_per_atom": 110, "magnetic_order": "none"}, "run_times": {"this_property": ["Our DFT code, r²SCAN+rVV10 single point with Bader charges (7 atoms, 196 k-points): 14 s on 4 vCPUs (AMD EPYC)."]}}